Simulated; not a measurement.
{"formula": "Mo3FeB3", "space_group": "Cmcm", "property": "orbital make-up of the electronic states", "method": {"name": "r²SCAN, with Löwdin's projections of the states", "program": "our DFT code", "known_error": "In our tests on 61 crystals, our DFT code and VASP agreed within 0.05 eV on a centre and 1 point on a share nine times in ten, but another choice of orbitals often changes a share by 10 to 60% of itself, and typically moves a centre by 0.1 eV, or by 0.3 for an early metal's d and 0.7 for a metal's p."}, "notes": ["Our DFT code projects the states on free atoms' orbitals, made orthogonal by Löwdin's method, and our own script averages over energy, so counts and shares are approximate.", "A shell's centre is the mean energy of the middle 80% of its filled states, over all its element's atoms, and its marks are the means around their 10% and 90% points. Its count includes its share of the bonds, so a formally empty shell has one too.", "Energies are from the Fermi level, and states are counted down to −12 eV, or −17 for Mo 4d and B 2p. A shell may have gaps between its marks, so its centre is a mean and needn't be a level. Weight in a distant band can pull a mark far out, and the centre too.", "Densities of states are of both spins, and are converged to about 5%, except beside narrow peaks and in dips. Those at the Fermi level are averaged over about 0.1 eV, so beside a steep edge they take in its tail.", "The rest of the states lies in shells that aren't named, such as most elements' outer s, or in no orbital, as between the atoms. Most metals' empty p shells aren't projected on, so their neighbours' counts and shares take in part of that weight.", "The remaining notes are on the crystal's structure and ground state.", "r²SCAN puts the magnetic metals Cr, Fe and Co too low in energy beside many of their compounds, so one that has been made can seem unstable, most of all where that element is among its competing phases.", "r²SCAN can give a metal moments that are too large, or that the real one lacks, and can choose the wrong order."], "values": {"filled_shells": {"Mo 4d": {"electrons_per_atom": 5.1, "centre_eV": -3.62, "lower_mark_eV": -7.3, "upper_mark_eV": -0.9}, "Fe 3d": {"electrons_per_atom": 6.7, "centre_eV": -2.84, "lower_mark_eV": -5.3, "upper_mark_eV": -0.7}, "B 2p": {"electrons_per_atom": 2.5, "centre_eV": -4.99, "lower_mark_eV": -8.6, "upper_mark_eV": -2.4}}, "states_at_the_fermi_level_per_eV_per_atom": 0.41, "mean_states_per_eV_per_atom_in_ranges_from_the_fermi_level": {"−1.5 to 0 eV": 0.43, "−0.3 to 0 eV": 0.38, "0 to 0.3 eV": 0.44, "0 to 1.5 eV": 0.59}, "shares_at_the_fermi_level_percent": {"Mo 4d": 61, "Fe 3d": 28, "B 2p": 8, "the rest": 3}, "states_at_the_fermi_level_per_eV_per_atom_of_its_element": {"Mo 4d": 0.59, "Fe 3d": 0.8, "B 2p": 0.077}}, "structure": {"cell": {"a": 3.13, "b": 8.494, "c": 10.877}, "sites": [["Mo", "4c", 0, 0.003, 0.25], ["Mo", "8f", 0, 0.2915, 0.1083], ["Fe", "4a", 0, 0, 0], ["B", "4c", 0, 0.7099, 0.25], ["B", "8f", 0, 0.4083, 0.6064]], "relaxed_in": "r²SCAN", "starting_structure": "a calculated one, made by putting other elements into a structure from the Materials Project or the Crystallography Open Database and relaxing it with the learned potential PET-OMat"}, "ground_state": {"method": "r²SCAN", "program": "our DFT code", "energy_above_hull_meV_per_atom": 29, "magnetic_order": "ferromagnetic"}, "notes_on_the_results": {"notes": ["Within 1.5 eV of the Fermi level the density of states, per eV and atom and averaged over about 0.1 eV, is highest (0.75) at the upper end of that range. Within 1.5 eV of the Fermi level it is lowest (0.37) at −0.20 eV."]}, "run_times": {"this_property": ["Our DFT code, r²SCAN single point with density of states (14 atoms, 576 k-points, 2,904-point k-mesh for the density of states, spin-polarised): 89 s on 16 vCPUs (AMD EPYC)."]}}